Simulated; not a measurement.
{"fragment": "Al(CH3)3", "formula": "AlC3H9", "covered_by": "CH3*, 4 in the cell, or 3.6 a nm²", "face": "Mo(110)", "about": "Part of a network of reactions for the thermal atomic layer deposition of Mo on itself. The slab was cut from the crystal at rev-vdW-DF2's lattice (a = 3.149 Å), and is 6.7 Å thick, with its lowest 50% of atoms held. In rev-vdW-DF2's tests of this slab with Cl, CO and an adatom, a finer k-mesh than the energies' moved an energy of adsorption by up to 0.03 eV (1.5%), a wider cell (where the site was the same) by 0.02 eV (0.8%), and more held layers by 0.02 eV (0.9%), where the percentages are of those energies' mean size. ", "method": "Plane-wave PAW DFT in our DFT code. rev-vdW-DF2 made the structures and vibrations, from starts that learned potentials proposed, and r²SCAN+rVV10, optB88-vdW and RPBE are single points on those structures. optB88-vdW is close kin to rev-vdW-DF2, so their agreement shows little. RPBE has no dispersion, so it binds large fragments too weakly, to the slab and to each other. A star marks what is adsorbed. Energies are electronic, with no zero-point energy unless they say so. PET-MAD ran with D3 dispersion. The slab is Mo64, with its lowest 32 atoms held, in a cell of 1.12 nm² by 27.5 Å, with a dipole correction. Its k-mesh is 2×2 shifted for structures and 3×3 for energies, which are extrapolated from a Gaussian smearing of 0.2 eV. Each energy had a search for lower electronic states. rev-vdW-DF2's also tested for a magnet, and the other methods have spin only where it found one. In a bond or a structure the slab's atoms are marked (s) and the layer's (l), and z is from the slab's highest atom under the layer alone. Atoms count as bonded within 1.22 times the sum of their covalent radii plus 0.1 Å, and hollows of different stacking aren't told apart. Wavenumbers are with the slab held still, so by the reduced mass the stretch of a bond to one of its atoms is too low, by up to about half where that atom is much the lighter. The layer is held still too, so the stretch of a heavy atom's bond to one of its light atoms can be several times too low. The layer's copies are spectators, and whatever the equation names is added to them. Every structure has that same count, which stay whole on the slab but are arranged anew, and its energy is taken against the layer alone, as its own search arranged it, which needn't be the lowest way. What is added can squeeze the spectators into the rest of a small cell, which can cost more than on a wide face at this coverage. Only a metal atom that is added, bare or in a complex, may bond to spectators, and not if one of its ligands is their like. Any other bond to one counts as another species, and so as another step. Whether such a layer would form, or last at a process's temperature, isn't tested here.", "the_layer_alone_in_rev-vdW-DF2": {"copies_by_their_bonds": {"C to 3 Mo": 4}}, "known_errors": ["Against 9 binding energies of H, O and small molecules on Ru, Rh and Ir, derived from measurements, the mean absolute error was 0.33 eV (29% of the mean size) in rev-vdW-DF2, 0.49 (43%) in r²SCAN+rVV10, 0.33 (29%) in optB88-vdW and 0.29 (25%) in RPBE. In rev-vdW-DF2, all of them were too strong. RPBE's error is mostly that of NH₃ and two alkanes, which it binds too weakly or not at all. In rev-vdW-DF2, 7 differences between them of over 0.2 eV (0.61 on average) were 25% off, and 100% had the right sign. So rev-vdW-DF2 missed our pass mark (0.2 eV and 25%, with differences under 50% off and 85% right in sign). Trends between faces are barely tested. No measured case had a halogen, a precursor or a large ligand, or was on Mo or a compound.", "In all 26 whole reactions that were checked against tabulated enthalpies (of metal halides, carbonyls and RuO₄), all four methods put the way from the gaseous precursor to the film too far uphill, by a mean 1.6 to 1.9 eV a molecule (47% to 57% of the mean size). Their spread doesn't show this error, and how it's shared among the steps is unknown.", "That check is of clean faces. Among spectators only two values were checked, water's binding among O on Ru and CO's barrier to burning among O on Rh (with 0.44 of a layer, against the measured 0.5), and the mean absolute error was 0.18 eV (20% of the mean size) in rev-vdW-DF2, 0.33 (37%) in r²SCAN+rVV10, 0.18 (21%) in optB88-vdW and 0.27 (30%) in RPBE. These are too few for a pass.", "A lower arrangement may exist. A fragment that is no step's reactant has seldom had such a start.", "Of 161 random states and tops on covered faces, a search twice as long from another seed found one lower by over 0.1 eV for 29 (18%), by 1.12 eV at most, and only a higher one for 25. It found one for 1 of the 2 that had none.", "In 14 random cases with no spin in the narrower cells, VASP's r²SCAN+rVV10 gave the saddles' heights over their two ends within 0.008 eV of this program's on average (1.0% of their mean size), and 0.04 eV at worst."], "search": "The learned potential PET-MAD relaxed 56 starts, and then 32 changes to the lowest. The starts brought the free molecule down onto the layer or into a hole in it, or took its poses from the clean face, so a lower form may lie behind a barrier. Some were set aside, as it broke up (2 starts). Another learned potential relaxed the lowest again. DFT relaxed 6 of the proposed structures.", "reaction": "Al(CH3)3(g) → Al(CH3)3*", "its_energy_eV": {"covered": {"rev-vdW-DF2": -1.47, "r²SCAN+rVV10": -1.82, "optB88-vdW": -1.44, "RPBE": 0.05, "range": "1.87 eV, 156% of their mean size (0.38 eV without RPBE)", "signs": "differ, but only by RPBE's"}, "clean": {"rev-vdW-DF2": -1.86, "r²SCAN+rVV10": -2.17, "optB88-vdW": -1.77, "RPBE": -0.57}}, "rise_from_the_clean_face_eV": {"rev-vdW-DF2": 0.39, "r²SCAN+rVV10": 0.35, "optB88-vdW": 0.33, "RPBE": 0.62, "range": "0.29 eV, 69% of their mean size (0.06 eV without RPBE)", "signs": "agree"}, "entrance": "PET-MAD pressed the molecule through the layer onto the slab and lifted it off in several ways, and DFT relaxed only the highest point of the lowest one or two, with the height of its centre held and springs that keep its bonds from stretching far, which can raise it. A point whose layer then moved by over 0.8 Å is passed over, so the easiest way in may be lower. It lay 3.1 Å from the slab, and at -0.23 eV against the free molecule in rev-vdW-DF2. So no clear barrier over the gas was seen, but the potential may hide one further in.", "in_rev-vdW-DF2": {"bonded": "Al to 3 Mo; C to 1 Mo (×2)", "bonded_on_the_clean_face": "Al to 3 Mo; C to 1 Mo (×3)", "bonds_to_the_slab_Å": {"Al1–Mo(s)": [2.71, 2.73, 2.75], "C6–Mo(s)": [2.63], "C10–Mo(s)": [2.68]}, "own_bonds_Å": {"Al1–C2": 2.01, "Al1–C6": 2.02, "Al1–C10": 2.01}, "bader_charge_e": -0.29, "bader_charges_e": {"Al1": 1.98, "C2": -0.73, "C6": -0.71, "C10": -0.73}, "work_function_eV": {"the_layer_alone": 3.9, "with_it": 3.64}, "wavenumbers_cm-1": "121 125 138 160 167 172 201 211 236 252 269 327 485 519 526 560 581 601 648 654 667 1196 1202 1212 1308 1320 1328 1380 1383 1391 2610 2618 2653 2922 2925 2926 2987 2991 2997", "to_the_nearest_spectators_Å": ["H4–H(l) 2.21", "H3–H(l) 2.26", "H7–H(l) 2.29"], "structure_Å": "Al1 0.00 0.00 2.18; C2 0.33 1.90 2.76; H3 0.58 2.73 2.05; H4 -0.54 2.26 3.33; H5 1.21 1.86 3.43; C6 1.55 -1.20 2.66; H7 2.31 -1.64 1.95; H8 1.13 -2.07 3.18; H9 2.18 -0.61 3.35; C10 -1.74 -0.86 2.71; H11 -2.47 -1.35 2.00; H12 -1.48 -1.68 3.40; H13 -2.35 -0.11 3.24; Mo(s) -1.42 -0.95 0.04; Mo(s) 1.37 -0.98 0.05; Mo(s) 0.46 1.69 0.05; H(l) -2.50 2.07 2.33; H(l) -0.21 4.85 2.08; H(l) 4.20 -0.35 2.05"}, "doubts": ["Some of these results are doubtful; see the notes after them."], "notes_on_the_results": {"doubts": ["In rev-vdW-DF2 3 of 5 starts of Al(CH3)3* on the clean face didn't stay as they were. The lowest of those became Al(CH3)* + 2 CH3*, 1.31 eV below the given state, which may be short-lived."]}, "run_times": ["a search for a fragment's layers with the learned potential PET-MAD (128 atoms): 2,259 s on 16 vCPUs (AMD EPYC).", "anneals by molecular dynamics, and relaxations with a learned potential, and not DFT (80 atoms): 125 s on one shared H100.", "relaxations with a learned potential, and not DFT, 2 runs (80 to 93 atoms): 1 s each on one shared H100.", "rev-vdW-DF2 relaxation of a slab in our DFT code, 10 runs (80 to 93 atoms): 47 to 397 s each on 16 vCPUs (AMD EPYC, Intel Xeon).", "rev-vdW-DF2 single point on a slab in our DFT code, with a search for lower electronic states, 6 runs (80 to 93 atoms): 32 to 1,051 s each on 16 vCPUs (AMD EPYC, Intel Xeon).", "a search for a fragment's poses with the learned potential PET-MAD (77 atoms): 574 s on 16 vCPUs (AMD EPYC).", "a search for a fragment's poses among spectators with the learned potential PET-MAD (93 atoms): 508 s on 16 vCPUs (AMD EPYC).", "r²SCAN+rVV10 single point on a slab in our DFT code, with a search for lower electronic states, 3 runs (80 to 93 atoms): 221 to 363 s each on 16 vCPUs (AMD EPYC, Intel Xeon).", "optB88-vdW single point on a slab in our DFT code, with a search for lower electronic states, 3 runs (80 to 93 atoms): 66 to 106 s each on 16 vCPUs (AMD EPYC, Intel Xeon).", "RPBE single point on a slab in our DFT code, with a search for lower electronic states, 3 runs (80 to 93 atoms): 51 to 138 s each on 16 vCPUs (AMD EPYC, Intel Xeon).", "rev-vdW-DF2 force constants of an adsorbate by finite differences in our DFT code, 3 runs (93 atoms): 481 to 612 s each on 16 vCPUs (AMD EPYC, Intel Xeon).", "rev-vdW-DF2 relaxation with a molecule's height held in our DFT code, with the learned potential PET-MAD choosing the steps, 2 runs (93 atoms): 102 to 105 s each on 16 vCPUs (AMD EPYC)."]}